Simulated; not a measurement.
{"material": "amorphous SiO₂/largely crystalline HfO₂ with an oxide layer of 75% Sm and 25% Zr", "family": "dipole layers between amorphous silica and largely crystalline hafnia", "design": {"dopant": "Zr", "codopant": "Sm", "share": 75}, "added_cations_1e14_per_cm2": {"Sm": 5.44, "Zr": 1.81}, "method": "Learned potentials made this structure. NEP89 quenched the two films, and PET-MAD relaxed them, and then, with every mass set to 25 u, melted the middle of the stack at 5000 K, held it at 3200 K for 4.5 ps, cooled it to 1400 K in 9 ps and then to 100 K, and relaxed it. r²SCAN in our DFT code at 500 eV (PAW, Γ point, dipole correction) then relaxed it for up to 12 steps, towards 0.12 eV/Å. Atoms tagged 0 stayed where the potentials put them, and those tagged 2 moved as one body. The undoped stacks' and crystalline oxides' values were calculated beforehand in our DFT code, with the same PAW files. A threshold shift is the vacuum step of a blank, which is the same stack with a layer of HfO₂, less this stack's. The learned potential is poor for open 4f shells, so it melted Y in place of Sm, and only the DFT relaxation tells the two apart. There Sm is trivalent, with its 4f electrons held in the core, so their levels are left out of the gap.", "check_against_measurements": "This method missed its check: for six elements, differences between mean shifts were 0.32 V off, where 0.25 was allowed and predicting no change gives 0.44. That supports a large change's direction, and not its size. The other quantities are unchecked. No measured shift was compared for Sm. No measured shift was compared for Zr.", "limits": "There is no silicon channel, gate metal or fixed charge, and the layer was put at the interface by hand. The potentials have no explicit long-range electrostatics. PET-MAD's energies favour large dipoles more than r²SCAN's do, so it probably exaggerates differences between layers. The slab's free faces can set its gap. The melt's height is fixed by an assumed volume for each oxide, which the added thickness mostly repeats.", "note": "This is one small glass. Its step scatters from glass to glass by 0.6 to 1.2 V, depending on the layer, so only the mean of many is a prediction. A state's shares are as our DFT code divides it among the atoms, and another division would give other shares.", "caution": "Some of these results are doubtful; see the notes after them.", "zero_of_the_shifts": "The blank only adds HfO₂ to HfO₂, which should shift nothing, yet its vacuum step lies 0.26 ± 0.05 V from that of the stack with no layer, for an unknown cause. So the zero of these shifts is unsure by about that much, and those from the blank were mostly more negative than the measured ones.", "threshold_shift_of_all_cells_V": {"mean": -0.406, "standard_error": 0.067, "cells": 128, "mean_from_the_stack_with_no_layer": -0.142}, "r2SCAN": {"vacuum_step_hafnia_less_silica_eV": -1.119, "slab_gap_eV": 4.091, "highest_filled_state_shares": {"O": 0.96, "Si": 0.0, "Hf": 0.04, "Sm": 0.0, "Zr": 0.0}, "lowest_empty_state_shares": {"O": 0.4, "Si": 0.01, "Hf": 0.28, "Sm": 0.09, "Zr": 0.21}, "threshold_shift_V": -0.526, "largest_force_left_eV_per_angstrom": 0.292, "dopants": {"Sm": {"effective_coordination_number": 5.38, "oxygen_bond_angstrom": 2.337, "share_of_its_oxygens_on_Si": 0.48, "share_of_its_oxygens_on_Hf": 0.56}, "Zr": {"effective_coordination_number": 5.15, "oxygen_bond_angstrom": 2.072, "share_of_its_oxygens_on_Si": 0.4, "share_of_its_oxygens_on_Hf": 0.5}}, "Si_O_Si_bridges": 41, "oxygens_on_one_Si": 14, "O_O_bonds": 0}, "structure_from_the_learned_potentials": {"cell_angstrom": [10.5, 10.5, 30.0], "elements": "O O O O O O Si Si Si O O O Si O Si Si Si Si O O O O O Si O O O Si O O Si O O O Si O O O Si O O Si O O O O O Si Si O Si O O O O O Si O O Si O Si O Si Si Si O O Si O O O O Hf Hf O Hf Hf O O Hf O O O Hf O O O O O O O Hf O Hf O O O O O Hf Hf O O O Hf Hf Hf O Hf O Hf O O O Hf O Hf O O O O O Hf O O O O O Hf O O Hf O Hf O O O Hf O O Hf Hf O Sm Zr O Sm Sm O O Sm Sm O O Zr O O O O O O O Sm O", "tags": "110011000000110100011000011101011011011011000001000010111000010101010111122221121222212121222121212221222112111121121212212111122212111111112212111111111111111111111", "positions_angstrom": [[0.72, 5.952, 12.364], [3.674, 8.089, 10.46], [2.245, 6.961, 6.279], [9.739, 0.756, 5.492], [2.259, 1.428, 13.969], [5.999, 0.188, 10.981], [4.377, 3.445, 7.06], [8.325, 4.834, 6.841], [2.793, 5.748, 7.207], [3.972, 4.904, 6.428], [1.731, 2.239, 9.131], [9.006, 8.667, 5.82], [2.723, 9.418, 10.712], [10.335, 4.752, 17.431], [6.05, 4.673, 9.069], [6.355, 1.146, 12.264], [5.438, 9.182, 6.897], [8.047, 7.608, 6.617], [8.058, 1.578, 7.263], [1.149, 4.106, 10.722], [1.12, 9.414, 10.151], [2.16, 9.079, 8.03], [0.265, 2.458, 7.069], [9.608, 6.411, 8.852], [4.755, 3.789, 8.621], [7.134, 3.992, 10.078], [8.227, 8.034, 15.418], [0.754, 1.382, 13.294], [3.973, 8.956, 6.221], [8.753, 5.301, 14.997], [6.451, 1.424, 7.141], [7.586, 2.152, 11.836], [4.66, 6.636, 16.736], [10.213, 9.863, 7.7], [9.596, 5.882, 11.953], [9.562, 2.715, 10.086], [1.187, 9.284, 5.622], [5.468, 6.001, 9.833], [4.577, 6.157, 15.13], [9.506, 5.06, 7.954], [9.381, 6.281, 10.42], [1.945, 4.943, 11.839], [5.422, 9.258, 8.54], [1.712, 4.614, 7.679], [3.032, 2.526, 6.947], [6.487, 8.022, 6.49], [5.645, 2.652, 6.429], [3.938, 6.583, 10.003], [9.346, 2.083, 6.403], [3.34, 6.514, 8.52], [2.411, 8.58, 6.494], [6.914, 4.845, 7.688], [2.528, 9.448, 12.291], [8.411, 7.38, 8.226], [0.809, 1.667, 11.702], [0.208, 10.427, 13.838], [0.678, 2.604, 10.381], [0.404, 7.352, 8.623], [8.251, 6.157, 5.904], [1.647, 2.975, 7.701], [6.047, 0.08, 6.337], [9.092, 6.877, 14.625], [5.942, 1.275, 8.674], [8.295, 3.303, 10.977], [10.173, 9.781, 6.079], [5.222, 0.065, 9.555], [8.738, 3.546, 5.919], [3.639, 0.094, 9.988], [0.667, 8.96, 8.644], [3.174, 5.676, 11.121], [0.2, 6.945, 14.929], [2.442, 9.513, 15.632], [7.371, 3.692, 18.911], [2.092, 4.386, 22.975], [9.089, 4.38, 22.981], [0.34, 0.244, 22.684], [0.345, 6.969, 24.077], [7.176, 8.061, 20.27], [5.304, 7.168, 19.387], [7.343, 5.495, 22.696], [9.093, 10.109, 18.679], [7.343, 0.246, 22.69], [5.594, 5.826, 24.508], [0.324, 2.966, 22.492], [3.841, 1.716, 24.076], [9.063, 9.052, 20.636], [2.09, 0.576, 24.493], [2.31, 1.566, 20.76], [5.588, 3.014, 24.461], [10.253, 6.512, 19.464], [2.1, 8.269, 24.44], [3.859, 8.218, 22.488], [0.336, 1.718, 24.075], [7.544, 0.735, 18.997], [3.85, 6.972, 24.076], [2.345, 3.738, 15.929], [9.095, 8.267, 24.453], [3.583, 9.564, 18.645], [2.096, 5.83, 24.499], [2.083, 3.016, 24.442], [5.595, 9.631, 22.972], [0.522, 8.042, 20.386], [9.091, 0.571, 24.501], [3.844, 0.246, 22.682], [5.6, 8.268, 24.451], [6.526, 2.139, 18.109], [6.579, 7.562, 16.646], [5.594, 4.38, 22.984], [1.798, 3.09, 18.752], [1.913, 0.266, 19.284], [9.447, 0.03, 16.754], [5.744, 5.182, 18.937], [5.586, 0.571, 24.499], [10.449, 1.074, 19.481], [1.999, 4.282, 20.899], [7.339, 1.718, 24.083], [2.121, 9.427, 20.874], [9.09, 9.63, 22.974], [5.841, 9.501, 16.343], [9.098, 5.824, 24.505], [3.849, 2.967, 22.495], [4.575, 1.944, 18.94], [3.847, 5.493, 22.691], [3.438, 2.962, 17.352], [2.353, 1.006, 17.418], [7.277, 2.097, 16.239], [5.353, 4.268, 20.757], [9.082, 3.014, 24.459], [7.337, 2.964, 22.498], [2.093, 9.635, 22.968], [7.709, 8.514, 18.343], [0.341, 5.492, 22.69], [3.898, 8.329, 20.252], [9.591, 4.064, 20.406], [0.542, 2.741, 20.427], [7.505, 6.134, 20.017], [0.01, 2.442, 14.358], [2.314, 7.05, 20.004], [3.676, 3.151, 20.393], [5.623, 9.282, 20.857], [0.339, 8.217, 22.491], [7.347, 6.971, 24.083], [8.873, 5.125, 18.834], [7.349, 8.216, 22.493], [6.874, 4.301, 15.608], [3.718, 2.799, 14.067], [5.419, 3.812, 17.28], [1.811, 8.28, 13.893], [0.796, 0.64, 15.854], [5.096, 2.067, 12.829], [3.723, 4.623, 18.8], [7.661, 0.02, 15.358], [0.407, 4.537, 15.245], [6.915, 0.268, 13.472], [2.408, 4.062, 13.094], [3.919, 10.213, 16.663], [0.585, 9.235, 18.771], [6.173, 6.542, 14.866], [8.917, 6.935, 12.977], [3.361, 6.837, 14.366], [4.312, 1.636, 15.928], [7.286, 5.779, 17.409], [4.746, 4.519, 14.781], [1.624, 5.349, 18.804], [8.946, 4.387, 12.051]]}, "structure_after_r2SCAN": {"cell_angstrom": [10.5, 10.5, 30.0], "elements": "O O O O O O Si Si Si O O O Si O Si Si Si Si O O O O O Si O O O Si O O Si O O O Si O O O Si O O Si O O O O O Si Si O Si O O O O O Si O O Si O Si O Si Si Si O O Si O O O O Hf Hf O Hf Hf O O Hf O O O Hf O O O O O O O Hf O Hf O O O O O Hf Hf O O O Hf Hf Hf O Hf O Hf O O O Hf O Hf O O O O O Hf O O O O O Hf O O Hf O Hf O O O Hf O O Hf Hf O Sm Zr O Sm Sm O O Sm Sm O O Zr O O O O O O O Sm O", "tags": "110011000000110100011000011101011011011011000001000010111000010101010111122221121222212121222121212221222112111121121212212111122212111111112212111111111111111111111", "positions_angstrom": [[0.783, 5.765, 12.42], [3.69, 8.11, 10.442], [2.245, 6.961, 6.279], [9.739, 0.756, 5.492], [2.415, 1.35, 13.745], [6.073, 0.072, 10.936], [4.377, 3.445, 7.06], [8.325, 4.834, 6.841], [2.793, 5.748, 7.207], [3.972, 4.904, 6.428], [1.731, 2.239, 9.131], [9.006, 8.667, 5.82], [2.746, 9.455, 10.662], [10.922, 4.618, 17.211], [6.05, 4.673, 9.069], [6.537, 1.013, 12.192], [5.438, 9.182, 6.897], [8.047, 7.608, 6.617], [8.058, 1.578, 7.263], [1.263, 3.991, 10.786], [1.133, 9.426, 10.138], [2.16, 9.079, 8.03], [0.265, 2.458, 7.069], [9.608, 6.411, 8.852], [4.755, 3.789, 8.621], [7.131, 3.981, 10.076], [8.561, 7.87, 15.433], [0.839, 1.305, 13.227], [3.973, 8.956, 6.221], [9.2, 5.192, 14.855], [6.451, 1.424, 7.141], [7.724, 2.04, 11.701], [4.944, 6.41, 16.713], [10.213, 9.863, 7.7], [9.671, 5.805, 11.957], [9.611, 2.783, 10.001], [1.187, 9.284, 5.622], [5.485, 6.013, 9.819], [4.922, 5.981, 15.108], [9.506, 5.06, 7.954], [9.479, 6.226, 10.424], [2.063, 4.864, 11.847], [5.422, 9.258, 8.54], [1.712, 4.614, 7.679], [3.032, 2.526, 6.947], [6.487, 8.022, 6.49], [5.645, 2.652, 6.429], [3.961, 6.605, 9.988], [9.346, 2.083, 6.403], [3.34, 6.514, 8.52], [2.411, 8.58, 6.494], [6.914, 4.845, 7.688], [2.595, 9.549, 12.234], [8.411, 7.38, 8.226], [0.751, 1.531, 11.625], [0.239, 10.448, 13.93], [0.692, 2.552, 10.37], [0.404, 7.352, 8.623], [8.251, 6.157, 5.904], [1.647, 2.975, 7.701], [6.047, 0.08, 6.337], [9.416, 6.788, 14.585], [5.942, 1.275, 8.674], [8.332, 3.284, 10.91], [10.173, 9.781, 6.079], [5.247, 0.057, 9.544], [8.738, 3.546, 5.919], [3.662, 0.129, 9.946], [0.667, 8.96, 8.644], [3.205, 5.7, 11.111], [0.509, 6.972, 14.859], [2.913, 9.552, 15.53], [8.084, 3.434, 18.72], [2.846, 4.059, 22.842], [9.843, 4.053, 22.848], [1.094, -0.082, 22.551], [1.1, 6.642, 23.944], [7.928, 7.791, 20.152], [6.053, 6.958, 19.047], [8.097, 5.168, 22.564], [9.787, 9.862, 18.572], [8.097, -0.081, 22.557], [6.349, 5.499, 24.375], [1.079, 2.639, 22.36], [4.596, 1.39, 23.943], [9.801, 8.76, 20.549], [2.844, 0.25, 24.36], [3.037, 1.312, 20.546], [6.343, 2.687, 24.328], [10.963, 6.219, 19.361], [2.854, 7.942, 24.307], [4.613, 7.892, 22.355], [1.09, 1.391, 23.942], [8.271, 0.519, 18.945], [4.604, 6.644, 23.943], [2.724, 3.248, 15.832], [9.85, 7.94, 24.32], [4.242, 9.262, 18.478], [2.85, 5.503, 24.366], [2.838, 2.689, 24.31], [6.35, 9.304, 22.839], [1.24, 7.731, 20.282], [9.846, 0.244, 24.368], [4.599, -0.081, 22.549], [6.354, 7.941, 24.318], [7.242, 1.847, 17.98], [6.953, 7.357, 16.718], [6.349, 4.053, 22.851], [2.369, 2.964, 18.533], [2.587, -0.076, 19.195], [10.121, -0.107, 16.707], [6.456, 4.886, 18.818], [6.341, 0.244, 24.366], [11.188, 0.822, 19.324], [2.769, 3.974, 20.771], [8.093, 1.39, 23.95], [2.872, 9.124, 20.755], [9.845, 9.304, 22.841], [6.366, 9.303, 16.313], [9.852, 5.497, 24.372], [4.604, 2.64, 22.362], [5.273, 1.676, 18.747], [4.601, 5.166, 22.558], [4.091, 2.729, 17.242], [3.089, 0.837, 17.447], [7.87, 1.785, 16.112], [6.111, 3.962, 20.639], [9.837, 2.688, 24.326], [8.092, 2.637, 22.365], [2.848, 9.308, 22.835], [8.393, 8.303, 18.252], [1.096, 5.165, 22.558], [4.636, 8.048, 20.06], [10.276, 3.791, 20.248], [1.275, 2.531, 20.243], [8.177, 5.862, 19.89], [0.217, 2.485, 14.21], [3.055, 6.775, 19.899], [4.426, 2.866, 20.286], [6.348, 8.952, 20.722], [1.094, 7.89, 22.358], [8.102, 6.644, 23.95], [9.546, 4.882, 18.694], [8.103, 7.889, 22.36], [7.339, 4.022, 15.359], [3.957, 2.656, 13.994], [6.076, 3.532, 17.15], [2.151, 8.256, 13.907], [1.39, 0.938, 15.906], [5.312, 1.977, 12.727], [4.443, 4.312, 18.71], [8.422, -0.24, 15.063], [0.936, 4.536, 14.961], [7.154, 0.147, 13.37], [2.619, 4.056, 13.116], [4.507, 10.065, 16.509], [1.258, 8.914, 18.672], [6.506, 6.374, 14.873], [9.094, 6.934, 12.961], [3.664, 6.654, 14.374], [4.771, 1.472, 15.663], [7.831, 5.57, 17.277], [5.023, 4.342, 14.75], [2.373, 5.241, 18.427], [8.932, 4.349, 12.033]]}, "notes_on_the_results": {"known_limit": "Where our DFT code holds a lanthanide's 4f shell in the core, it uses pslibrary's PAW files with an added f projector. That projector was set by agreement with VASP, so a repeat in VASP isn't wholly independent. "}, "run_times": ["melt and quench of 2 cells with the learned potential PET-MAD, 64 runs (165 atoms): 2,221 to 6,675 s each on 4 vCPUs (AMD EPYC, Intel Xeon).", "r²SCAN relaxation in our DFT code, 128 runs (165 atoms): 161 to 1,222 s each on 16 vCPUs (AMD EPYC, Intel Xeon).", "HSE06 single point in our DFT code, 4 runs (165 atoms): 526 to 1,057 s each on 16 vCPUs (AMD EPYC, Intel Xeon)."]}